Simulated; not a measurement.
{"series": "Exchange of OEt in M(OEt)4 with H2O, in the gas", "what_changes": "the central atom, M", "about": "These values are gathered from the members' own records, and the series may have further members that aren't given here. A pair of members is compared in the methods that have both. The methods disagree on it if two put it in opposite orders, each by more than any stated margin, and it's otherwise too close to tell if one is within that margin. Signs are counted likewise. A percentage is null where the mean size is within the margin. Agreement between methods doesn't show that they're right.", "quantities": [{"quantity": "the reaction's enthalpy at 298 K, in kJ/mol", "methods_and_checks": ["Single points, in Gaussian bases, on PBE0-D3(BJ) structures, with shared vibrational and spin–orbit terms. CCSD(T) is in a triple-zeta basis, with MP2's correction to quadruple zeta. A member may never have been made. The check that follows covers only the members that are marked as within it. On 30 measured exchange enthalpies (nearly all the mean, per ligand, of replacing all of a centre's halides, methyls or hydrides with HF or water), ωB97M-V is off by a mean of 5 kJ/mol (11%), and passes the marks that were set beforehand."], "members": [{"member": "Ti(OEt)4", "ωB97M-V": 8.2, "PBE0-D3(BJ)": 11.6, "r²SCAN-D4": 10.6, "ωB97M(2)": 11.9, "CCSD(T)": 13.9}, {"member": "Zr(OEt)4", "ωB97M-V": 9.8, "PBE0-D3(BJ)": 12.7, "r²SCAN-D4": 11.5, "ωB97M(2)": 12.5, "CCSD(T)": 15.2}, {"member": "Hf(OEt)4", "ωB97M-V": 8.6, "PBE0-D3(BJ)": 10.1, "r²SCAN-D4": 9.4, "ωB97M(2)": 11.8, "CCSD(T)": 13.5}, {"member": "V(OEt)4", "ωB97M-V": 13.7, "PBE0-D3(BJ)": 14.8, "r²SCAN-D4": 15.1, "ωB97M(2)": 17.4}, {"member": "Si(OEt)4", "ωB97M-V": 6.6, "PBE0-D3(BJ)": 5.4, "r²SCAN-D4": 4.6, "ωB97M(2)": 6.1, "CCSD(T)": 7.5}, {"member": "Ge(OEt)4", "ωB97M-V": 6.2, "PBE0-D3(BJ)": 4.4, "r²SCAN-D4": 4.4, "ωB97M(2)": 5.8, "CCSD(T)": 7.7}, {"member": "Sn(OEt)4", "ωB97M-V": 5.8, "PBE0-D3(BJ)": 4.9, "r²SCAN-D4": 5.7, "ωB97M(2)": 6.2, "CCSD(T)": 8.3}], "agreement": {"margin": 4.0, "all methods": {"on_each_member's_sign": {"agree": 7, "disagree": 0}, "on_each_pair's_order": {"agree": 4, "disagree": 0, "too_close_to_tell": 17}}, "PBE0-D3(BJ) against ωB97M-V": {"on_each_member's_sign": {"agree": 7, "disagree": 0}, "on_each_pair's_order": {"agree": 4, "disagree": 0, "too_close_to_tell": 17}, "mean_difference": 0.714, "mean_absolute_difference_as_percent_of_the_mean_size": 21.7, "mean_absolute_difference_in_changes_between_members_as_percent_of_their_mean_size": null}, "r²SCAN-D4 against ωB97M-V": {"on_each_member's_sign": {"agree": 7, "disagree": 0}, "on_each_pair's_order": {"agree": 5, "disagree": 0, "too_close_to_tell": 16}, "mean_difference": 0.343, "mean_absolute_difference_as_percent_of_the_mean_size": 17.3, "mean_absolute_difference_in_changes_between_members_as_percent_of_their_mean_size": null}, "ωB97M(2) against ωB97M-V": {"on_each_member's_sign": {"agree": 7, "disagree": 0}, "on_each_pair's_order": {"agree": 5, "disagree": 0, "too_close_to_tell": 16}, "mean_difference": 1.83, "mean_absolute_difference_as_percent_of_the_mean_size": 24.8, "mean_absolute_difference_in_changes_between_members_as_percent_of_their_mean_size": null}, "CCSD(T) against ωB97M-V": {"on_each_member's_sign": {"agree": 6, "disagree": 0}, "on_each_pair's_order": {"agree": 0, "disagree": 0, "too_close_to_tell": 15}, "mean_difference": 3.48, "mean_absolute_difference_as_percent_of_the_mean_size": 46.2, "mean_absolute_difference_in_changes_between_members_as_percent_of_their_mean_size": null}}}, {"quantity": "the saddle point's enthalpy over the separate reactants at 298 K, in kJ/mol", "methods_and_checks": ["Single points, in Gaussian bases, on PBE0-D3(BJ) structures, with shared vibrational and spin–orbit terms. CCSD(T) is in a triple-zeta basis, with MP2's correction to quadruple zeta. A member may never have been made. The check that follows covers only the members that are marked as within it. A check on 9 measured activation energies (of β-hydride elimination from alkyls of B, Al and Ga, and of the decay of SiH4, Si2H6 and GeH4) missed its marks, as only 5 gave a saddle in PBE0. With ωB97M-V added for such saddles, 9 of the same cases give one, and ωB97M-V is off by a mean of 10 kJ/mol (6.3%), and most on Si2H6, whose saddle lies under its products. Its changes between like molecules are 83% off, and too few are clear for a verdict. Any complex of the two reactants isn't calculated here. Where a Lewis acid meets a base such as NH3 or H2O, the barrier from their complex can be higher by 100 kJ/mol or more."], "members": [{"member": "Ti(OEt)4", "ωB97M-V": 8.7, "PBE0-D3(BJ)": 7.4, "r²SCAN-D4": -2.0, "ωB97M(2)": 8.3, "CCSD(T)": 7.3}, {"member": "Zr(OEt)4", "note": "The saddle lies below the separate reactants, which first bind to each other. In enthalpy the saddle lies below the separate products, so parting those takes more than this barrier.", "ωB97M-V": -11.7, "PBE0-D3(BJ)": -13.4, "r²SCAN-D4": -21.6, "ωB97M(2)": -8.7, "CCSD(T)": -10.0}, {"member": "Hf(OEt)4", "note": "The saddle lies below the separate reactants, which first bind to each other. In enthalpy the saddle lies below the separate products, so parting those takes more than this barrier.", "ωB97M-V": -14.1, "PBE0-D3(BJ)": -14.8, "r²SCAN-D4": -21.6, "ωB97M(2)": -11.6, "CCSD(T)": -9.9}, {"member": "V(OEt)4", "ωB97M-V": 15.8, "PBE0-D3(BJ)": 13.5, "r²SCAN-D4": 4.1, "ωB97M(2)": 15.7}, {"member": "Si(OEt)4", "ωB97M-V": 83.7, "PBE0-D3(BJ)": 80.7, "r²SCAN-D4": 74.4, "ωB97M(2)": 87.7, "CCSD(T)": 90.1}, {"member": "Ge(OEt)4", "ωB97M-V": 51.0, "PBE0-D3(BJ)": 47.1, "r²SCAN-D4": 36.7, "ωB97M(2)": 54.3, "CCSD(T)": 57.4}, {"member": "Sn(OEt)4", "note": "The saddle lies below the separate reactants, which first bind to each other. In enthalpy the saddle lies below the separate products, so parting those takes more than this barrier.", "ωB97M-V": -13.4, "PBE0-D3(BJ)": -16.4, "r²SCAN-D4": -26.8, "ωB97M(2)": -10.3, "CCSD(T)": -8.8}], "agreement": {"margin": 4.0, "all methods": {"on_each_member's_sign": {"agree": 6, "disagree": 0, "too_close_to_tell": 1}, "on_each_pair's_order": {"agree": 18, "disagree": 0, "too_close_to_tell": 3}}, "PBE0-D3(BJ) against ωB97M-V": {"on_each_member's_sign": {"agree": 7, "disagree": 0}, "on_each_pair's_order": {"agree": 18, "disagree": 0, "too_close_to_tell": 3}, "mean_difference": -2.27, "mean_absolute_difference_as_percent_of_the_mean_size": 8.0, "mean_absolute_difference_in_changes_between_members_as_percent_of_their_mean_size": 3.2}, "r²SCAN-D4 against ωB97M-V": {"on_each_member's_sign": {"agree": 6, "disagree": 0, "too_close_to_tell": 1}, "on_each_pair's_order": {"agree": 18, "disagree": 0, "too_close_to_tell": 3}, "mean_difference": -11.0, "mean_absolute_difference_as_percent_of_the_mean_size": 38.7, "mean_absolute_difference_in_changes_between_members_as_percent_of_their_mean_size": 6.8}, "ωB97M(2) against ωB97M-V": {"on_each_member's_sign": {"agree": 7, "disagree": 0}, "on_each_pair's_order": {"agree": 18, "disagree": 0, "too_close_to_tell": 3}, "mean_difference": 2.2, "mean_absolute_difference_as_percent_of_the_mean_size": 8.3, "mean_absolute_difference_in_changes_between_members_as_percent_of_their_mean_size": 4.6}, "CCSD(T) against ωB97M-V": {"on_each_member's_sign": {"agree": 6, "disagree": 0}, "on_each_pair's_order": {"agree": 12, "disagree": 0, "too_close_to_tell": 3}, "mean_difference": 3.65, "mean_absolute_difference_as_percent_of_the_mean_size": 13.5, "mean_absolute_difference_in_changes_between_members_as_percent_of_their_mean_size": 7.6}}}]}